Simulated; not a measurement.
{"reaction": "InCl2(NH2) → InCl(NH2) + Cl", "what": "Loss of Cl from amidodichloroindium as a radical, in the gas", "ligands": {"NH2": "amido"}, "about": "Each species is calculated as one uncharged molecule in vacuum, in its lowest form found, whatever its form in a real solid, liquid or vapour. Molecules are chosen to fill series, and some have never been made.", "series": ["Loss of Cl from MCl2(NH2) as a radical, in the gas", "Loss of X from In(NH2)X2 as a radical, in the gas", "Loss of Cl from InCl2Z as a radical, in the gas", "Loss of Cl from InClₙ(NH2)₃₋ₙ as a radical, in the gas"], "method": {"program": "The DFT code, in Gaussian basis sets, with all electrons and scalar relativity (X2C).", "structures": "Shapes, conformers and spins were searched with the learned potential OrbMol-v2. The lowest few of each spin were then relaxed in PBE0-D3(BJ), which also gave the harmonic vibrations. That used x2c-TZVPPall on C and H, and the energies' basis on other atoms.", "energies": "Single points on those structures, each with a search for lower electronic states, in x2c-TZVPPall (quadruple zeta from K on) with added diffuse functions, and with no counterpoise correction. Open shells are unrestricted, and so is a singlet where that lowers it. Each species has the spin that is lowest in ωB97M-V, which is the main method. ωB97M(2) is a double hybrid.", "CCSD(T)": "On restricted Hartree–Fock orbitals, in x2c-TZVPPall, plus MP2's change on going to x2c-QZVPPall with added diffuse functions. Hf to Hg instead have cc-pwCVTZ-PP and cc-pwCVQZ-PP, with core potentials. The valence is correlated, with any shells just under it, and the rest is frozen. It isn't extrapolated to a complete basis.", "thermal_terms": "An ideal gas at 1 bar, of rigid rotors with PBE0-D3(BJ)'s unscaled harmonic vibrations. The entropy of modes under about 100 cm⁻¹ is damped by Grimme's formula. Only one conformer counts, so entropies and free energies of floppy molecules are rough. All the methods share these terms, and the spin–orbit shift.", "charges_and_bond_orders": "Intrinsic charges and spin populations come from the DFT code's own form of intrinsic atomic orbitals, and bond orders are Wiberg–Mayer indices in similar orbitals.", "spin_orbit_coupling": "Its shift is that of self-consistent two-component PBE0, in a triple-zeta basis with spin–orbit core potentials on heavy atoms. A light degenerate radical has its first-order lowering instead, and a free F, Cl or Br atom has its hydride's shift plus that lowering (an atom's from the DFT code's built-in PBE atom)."}, "check_against_measurements": "This reaction counts as unchecked, as the check had too few cases like it. On 36 measured main-group bond enthalpies (nearly all to H, halogens or alkyls, and none of them to Ga or In), ωB97M-V is off by a mean of 10 kJ/mol (3.1%), and passes the marks that were set beforehand.", "check_of_the_search": "Of 139 random reactions that were searched again, with 2.5 times the effort and other random starts, 0 of 263 species and 2 of 32 saddles came out over 4 kJ/mol lower. The largest fall in a barrier was 41 kJ/mol (13%). The reaction enthalpies moved by a mean of 0.1 kJ/mol (0.04%). That leaves out 1 whose repeat hadn't ended.", "products_less_reactants": {"enthalpy_at_298_K_kJ_per_mol": {"ωB97M-V": 380.3, "PBE0-D3(BJ)": 369.7, "r²SCAN-D4": 367.7, "ωB97M(2)": 377.7, "CCSD(T)": 370.9}, "agreement": "The 5 values agree on its sign. They span 13 kJ/mol, or 3% of ωB97M-V's.", "its_parts_kJ_per_mol": {"ωB97M-V electronic energy": 387.2, "spin–orbit shift": -3.6, "PBE0-D3(BJ) zero-point energy": -5.4, "heating to 298 K": 2.0}, "PBE0-D3(BJ)_entropy_at_298_K_J_per_mol_K": 138, "ωB97M-V_Gibbs_energy_at_1_bar_kJ_per_mol": {"298 K": 339, "500 K": 310, "700 K": 282}, "D3(BJ)_dispersion's_part_of_PBE0's_value_kJ_per_mol": 4.1}, "the_broken_bond_in_PBE0-D3(BJ)": {"ligand": "Cl", "distances_Å": {"In–Cl": 2.31}, "bond_order": 0.9, "relaxed_force_constant_N_per_m": 216, "ligand's_intrinsic_charge_e": -0.37, "ligand's_Bader_charge_e": -0.58, "electronic_energy_to_part_the_unrelaxed_fragments_kJ_per_mol": 382, "their_relaxation_afterwards_kJ_per_mol": {"the rest": -6, "the ligand": 0}}, "ceilings_on_the_rate": {"method": "A rough ceiling, as no path was searched: the equilibrium constant, times the rate at which the two products would rejoin if every collision of hard spheres 5 Å across did so, and at most kT/h. A barrier to rejoining, a change of spin or the need to line up makes the real rate lower, perhaps by powers of ten. It's the forward rate alone, in the high-pressure limit, so a small molecule at a reactor's pressure can be far slower, and a surface far faster. The rates aren't checked against measurements, and an error of 10 kJ/mol changes one 8-fold at 300 °C. The methods share their entropies, whose error can be tenfold too, and isn't in the spread.", "200 °C": {"log10_of_the_rate_per_s": {"ωB97M-V": -24.8, "PBE0-D3(BJ)": -23.7, "r²SCAN-D4": -23.5, "ωB97M(2)": -24.6, "CCSD(T)": -23.8}, "spread_across_methods_in_powers_of_ten": 1.4, "in_ωB97M-V": {"set_by": "the products' parting", "ΔH_kJ_per_mol": 380, "log10_of_the_prefactor_of_exp(−ΔH/RT)_per_s": 17.1}}, "300 °C": {"log10_of_the_rate_per_s": {"ωB97M-V": -17.5, "PBE0-D3(BJ)": -16.6, "r²SCAN-D4": -16.4, "ωB97M(2)": -17.3, "CCSD(T)": -16.7}, "spread_across_methods_in_powers_of_ten": 1.1, "in_ωB97M-V": {"set_by": "the products' parting", "ΔH_kJ_per_mol": 380, "log10_of_the_prefactor_of_exp(−ΔH/RT)_per_s": 17.1}}, "400 °C": {"log10_of_the_rate_per_s": {"ωB97M-V": -12.4, "PBE0-D3(BJ)": -11.6, "r²SCAN-D4": -11.4, "ωB97M(2)": -12.2, "CCSD(T)": -11.7}, "spread_across_methods_in_powers_of_ten": 1.0, "in_ωB97M-V": {"set_by": "the products' parting", "ΔH_kJ_per_mol": 380, "log10_of_the_prefactor_of_exp(−ΔH/RT)_per_s": 17.1}}}, "species": [{"species": "InCl2(NH2)", "name": "amidodichloroindium", "formula": "H2Cl2InN", "spin": "singlet", "starts_relaxed": {"by the learned potential": 24, "by DFT, until clearly higher": 3}, "in_PBE0-D3(BJ)": {"bonds_to_the_centre": [{"ligand": "Cl", "count": 2, "distances_Å": {"In–Cl": 2.31}, "bond_order": 0.9, "relaxed_force_constant_N_per_m": 216, "ligand's_intrinsic_charge_e": -0.37}, {"ligand": "NH2", "count": 1, "distances_Å": {"In–N": 2.002}, "bond_order": 0.95, "relaxed_force_constant_N_per_m": 258, "ligand's_intrinsic_charge_e": -0.33}], "angles_degrees": {"Cl–In–Cl": [117], "Cl–In–N": [121]}, "centre's_charge_e": {"intrinsic": 1.07, "Bader": 1.62}, "dipole_moment_D": 2.83, "highest_filled_level_eV": -8.13, "orbital_gap_eV": 5.95, "zero_point_energy_kJ_per_mol": 71.8, "entropy_at_298_K_J_per_mol_K": 354, "strongest_harmonic_infrared_bands_[cm⁻¹,km/mol]": [[382, 78], [446, 128], [634, 38], [809, 34], [3673, 29]], "atoms_Å": "In 0.000 0.000 0.000; Cl 0.359 -2.025 -1.051; Cl 1.663 1.591 -0.189; N -1.755 0.426 0.864; H -1.732 1.148 1.571; H -2.277 -0.366 1.209"}}, {"species": "InCl(NH2)", "name": "amidochloroindium", "formula": "H2ClInN", "spin": "doublet", "⟨S²⟩_in_ωB97M-V": 0.757, "starts_relaxed": {"by the learned potential": 24, "by DFT, until clearly higher": 3}, "in_PBE0-D3(BJ)": {"bonds_to_the_centre": [{"ligand": "Cl", "count": 1, "distances_Å": {"In–Cl": 2.369}, "bond_order": 0.91, "relaxed_force_constant_N_per_m": 171, "ligand's_intrinsic_charge_e": -0.41}, {"ligand": "NH2", "count": 1, "distances_Å": {"In–N": 2.071}, "bond_order": 0.97, "relaxed_force_constant_N_per_m": 166, "ligand's_intrinsic_charge_e": -0.31}], "angles_degrees": {"Cl–In–N": [113]}, "centre's_charge_e": {"intrinsic": 0.72, "Bader": 1.05}, "centre's_intrinsic_spin_population": 0.64, "dipole_moment_D": 3.37, "highest_filled_level_eV": -6.46, "orbital_gap_eV": 2.76, "zero_point_energy_kJ_per_mol": 66.4, "entropy_at_298_K_J_per_mol_K": 327, "strongest_harmonic_infrared_bands_[cm⁻¹,km/mol]": [[200, 24], [326, 55], [459, 53], [611, 42], [1529, 23]], "atoms_Å": "In 0.000 0.000 0.000; Cl -0.969 -1.363 -1.678; N -1.401 0.972 1.175; H -2.154 0.339 1.430; H -1.014 1.339 2.038"}}, {"species": "Cl", "name": "chlorine atom", "formula": "Cl", "smiles": "[Cl]", "spin": "doublet", "⟨S²⟩_in_ωB97M-V": 0.752}], "run_times": ["search over shapes, conformers and spins, with the learned potential OrbMol-v2, 2 runs (5 to 6 atoms): 25 to 26 s each on 4 vCPUs (AMD EPYC).", "PBE0-D3(BJ) relaxations and vibrations, in the DFT code, 3 runs (1 to 6 atoms): 5 to 189 s each on 4 vCPUs (AMD EPYC, Intel Xeon).", "single points in four functionals, with PBE0's charges and bond orders, in the DFT code, 3 runs (1 to 6 atoms): 7 to 61 s each on 4 vCPUs (AMD EPYC, Intel Xeon).", "PBE0 single points without and with spin–orbit coupling, in the DFT code, 3 runs (2 to 6 atoms): 3 to 22 s each on 4 vCPUs (AMD EPYC).", "CCSD(T) in a triple-zeta basis, and MP2 in a quadruple-zeta one, in the DFT code, 2 runs (5 to 6 atoms): 21 to 29 s each on 8 vCPUs (AMD EPYC).", "CCSD(T) in a triple-zeta basis, and MP2 in a quadruple-zeta one, in the DFT code (1 atoms): 4 s on 4 vCPUs (AMD EPYC).", "PBE0-D3(BJ) single points of the two unrelaxed fragments, in the DFT code (5 atoms): 9 s on 4 vCPUs (AMD EPYC)."]}